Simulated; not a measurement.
{"formula": "C7H7N5O2S", "space_group": "P-1", "property": "refractive index and optical absorption", "method": {"name": "r²SCAN+rVV10 by independent particles, moved to HSE06's gap, without excitons, local fields, phonons or spin–orbit coupling", "program": "dft", "known_error": "In our tests on three crystals of molecules or rare-gas atoms the refractive index was 6 to 9% too high, partly because their relaxed cells are denser than the measured ones."}, "notes": ["Local fields, which are strong in a molecule or a molecular ion, would lower the index most along its bonds, and can halve the birefringence, though they hardly changed a carbonate's.", "The onsets rest on HSE06's gap, which is too narrow in such crystals, and leave out excitons, which lower a real edge and so take back much of that error, or reverse it. In our two tests, that gap lay 0.3 and 0.4 eV above the measured edge of absorption.", "Coordinates of k are in the reciprocal axes of the conventional cell.", "The remaining notes are on the crystal's structure and ground state.", "In a crystal of molecules, the gap in r²SCAN+rVV10 was typically 35 to 45% narrower than by G₀W₀ in our tests."], "structure": {"cell": {"a": 6.78, "b": 7.105, "c": 10.136, "alpha": 88.13, "beta": 99.82, "gamma": 110.35}, "sites": [["C", "2i", -0.0007, 0.3205, 0.2181], ["C", "2i", 0.0129, 0.2501, 0.0941], ["C", "2i", 0.1528, 0.7724, 0.0123], ["C", "2i", 0.1759, 0.6303, 0.7635], ["C", "2i", 0.3284, 0.7229, 0.9945], ["C", "2i", 0.3399, 0.6518, 0.8712], ["C", "2i", 0.4053, 0.7227, 0.3609], ["H", "2i", 0.1447, 0.8281, 0.1087], ["H", "2i", 0.1492, 0.2097, 0.0823], ["H", "2i", 0.1363, 0.6785, 0.4413], ["H", "2i", 0.1877, 0.5789, 0.6667], ["H", "2i", 0.2842, 0.9268, 0.4127], ["H", "2i", 0.4574, 0.7397, 0.0773], ["H", "2i", 0.4762, 0.6138, 0.8564], ["O", "2i", 0.1233, 0.3576, 0.4762], ["O", "2i", 0.2821, 0.1784, 0.3447], ["N", "2i", 0.1526, 0.1693, 0.7614], ["N", "2i", 0.2649, 0.7787, 0.4093], ["N", "2i", 0.2853, 0.1545, 0.7145], ["N", "2i", 0.4023, 0.542, 0.3334], ["N", "2i", 0.4194, 0.1123, 0.6644], ["S", "2i", 0.2067, 0.3431, 0.3554]], "relaxed_in": "r²SCAN+rVV10", "starting_structure": "a measured one from the Crystallography Open Database"}, "values": {"refractive_index_at_long_wavelengths": 1.79, "electronic_permittivity": 3.2, "refractive_index_at_589_nm": 1.83, "refractive_index_at_589_nm_by_polarisation": {"at 33° from b": 1.64, "at 44° from c": 1.79, "at 24° from a": 2.04}, "birefringence_at_long_wavelengths": 0.369, "birefringence_at_589_nm": 0.405, "abbe_number": 25, "onset_of_direct_absorption_at_1_per_μm_eV": 4.85, "onset_above_band_gap_eV": 0.07, "onset_of_direct_absorption_at_10_per_μm_eV": 4.97, "direct_absorption_at_589_nm_per_μm": 0, "efficiency_of_an_ideal_solar_cell_0.5_μm_thick_by_direct_absorption_percent": 0.0}, "ground_state": {"method": "r²SCAN+rVV10", "program": "dft", "energy_above_hull_meV_per_atom": 310, "magnetic_order": "none"}, "notes_on_the_results": {"notes": ["Every transition is moved up by 0.89 eV, which makes the least direct gap 4.85 eV, as in HSE06. The band gap in HSE06 is 4.78 eV, and without phonons nothing is absorbed between the two.", "The transition across r²SCAN+rVV10's least direct gap, at a point near k = (0.35, 0.12, 0.18), is weak: its Kane energy 2|p|²/m is 0.28 eV, as a mean over polarisations. The first transition at that point whose mean Kane energy is 1 eV or more lies 1.13 eV higher.", "Some polarisation reaches 1 per μm at 4.85 eV, and at 5.04 eV all of them do, a spread of 0.18 eV. The first polarisation lies at 51° from c and the last at 42° from c, 89° apart.", "Up to 12 eV, the mean ε₂, smoothed by 0.1 eV, has peaks of 3.2 at 5.3 eV, 6.2 at 6.1 eV and 2.2 at 7.7 eV.", "The remaining notes are on the crystal's structure and ground state.", "Its volume ends 7% smaller than in the measured structure from which it began. The calculation leaves out thermal and zero-point expansion."]}, "run_times": {"this_property": ["HSE06 single point with band energies (44 atoms, 18 k-points, bands at 8 k-points): 59 s on 16 vCPUs (Intel Xeon).", "r²SCAN+rVV10 single point with independent-particle optics (44 atoms, 40 k-points, 186 bands, k·p interpolation between the k-points): 44 s on 16 vCPUs (Intel Xeon).", "r²SCAN+rVV10 single point with independent-particle optics (44 atoms, 40 k-points, 1 k-point for the optics, 68 empty bands): 31 s on 16 vCPUs (Intel Xeon).", "Together these used 36 vCPU-minutes."]}}